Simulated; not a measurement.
{"formula": "La2SeF4", "space_group": "R-3m", "property": "elastic stiffness", "method": {"name": "r²SCAN, from the stresses under strains of about 1% with the atoms relaxed, at 0 K", "program": "dft", "known_error": "In our tests of r²SCAN on semiconductors and insulators without moments, the bulk modulus was typically 6% from the measured one (167 crystals), and the shear modulus 4%, mostly too high (57)."}, "notes": ["The constants are the independent ones, in Voigt's notation, with x along a and y in the plane of a and b.", "The first three moduli are a polycrystal's, as Hill's means of Reuss's and Voigt's bounds, and they give the sound speeds and the Debye temperature. The hydrostatic bulk modulus is a single crystal's, in the limit of zero pressure. The minimum conductivity is Cahill's estimate of what vibrations alone would carry in the same solid fully disordered, at high temperature, and isn't the crystal's.", "An elastically stable crystal can still have unstable vibrations.", "The remaining notes are on the crystal's structure and ground state.", "The gap of a halide in r²SCAN is typically 25 to 35% too narrow, by our tests."], "values": {"bulk_modulus_GPa": 99.1, "shear_modulus_GPa": 44.4, "young_modulus_GPa": 116, "poisson_ratio": 0.31, "elastically_stable": true, "elastic_constants_GPa": {"C11": 185, "C12": 93.3, "C13": 45.3, "C33": 166, "C44": 35.2, "C14": 7.6}, "density_g_per_cm3": 6.1, "hydrostatic_bulk_modulus_GPa": 97.9, "bulk_modulus_bounds_GPa": [97.9, 100], "shear_modulus_bounds_GPa": [42.2, 46.6], "universal_anisotropy_index": 0.55, "bulk_over_shear_modulus": 2.23, "young_moduli_along_x_y_z_GPa": [131, 131, 151], "linear_compressibilities_along_x_y_z_per_TPa": [2.87, 2.87, 4.47], "longitudinal_sound_speed_km_per_s": 5.1, "transverse_sound_speed_km_per_s": 2.7, "mean_sound_speed_km_per_s": 3.02, "debye_temperature_K": 350, "minimum_lattice_thermal_conductivity_W_per_m_K": 0.89}, "structure": {"cell": {"a": 4.186, "c": 23.311}, "sites": [["La", "6c", 0, 0, 0.2429], ["Se", "3a", 0, 0, 0], ["F", "6c", 0, 0, 0.1389], ["F", "6c", 0, 0, 0.4317]], "relaxed_in": "r²SCAN", "starting_structure": "a calculated one, made by putting other elements into a structure from the Materials Project or the Crystallography Open Database and relaxing it with the learned potential PET-OMat"}, "ground_state": {"method": "r²SCAN", "program": "dft", "energy_above_hull_meV_per_atom": 0, "magnetic_order": "none"}, "run_times": {"this_property": ["r²SCAN relaxation in a fixed cell for the elastic constants, 4 runs (7 atoms, 196 k-points, 4 steps): 10 to 18 s each on 4 vCPUs, summing to 55 s."]}}